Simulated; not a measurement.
{"series": "Sn through openings in monolayer GaSe", "what_changes": "the opening", "about": "These values are gathered from the members' own records, and the series may have further members that aren't given here. A pair of members is compared in the methods that have both. The methods disagree on it if two put it in opposite orders, each by more than any stated margin, and it's otherwise too close to tell if one is within that margin. Signs are counted likewise. A percentage is null where the mean size is within the margin. Agreement between methods doesn't show that they're right.", "quantities": [{"quantity": "the barrier for one neutral atom to pass through, from where it lands on the upper face (0 where it falls into the opening; a low one can hide a deep trap, as it leaves out the energy to get away), in eV", "methods_and_checks": ["Plane-wave PAW DFT in our DFT code, on a neutral, free-standing sheet. r²SCAN+rVV10 (in TaS₂ and NbS₂, rev-vdW-DF2) relaxed the minima and paths, which the learned potential PET-MAD-S 1.6 proposed, and the other functionals are single points at its structures. The barriers are unchecked, as we found no measured one for a metal's passage through a known opening. Against related measurements, mostly on supported sheets or bulk crystals, r²SCAN+rVV10 missed two of our marks. Taking a top under the free atom's energy plus 0.3 eV as passable, it gave 4 of 5 reported outcomes (3 of them inferred with DFT's help), but not the only one that was blocked, Au at bilayer silica. For K on graphene it gave a binding 46% (0.46 eV) stronger, and a height just over 7% lower, than those on graphite, against marks of 25% and 7%. It met our marks on 6 bond lengths in graphene's holes (1.2% off on average; 4 are EXAFS fits of N-doped carbon powders) and on adatoms' sites and magnetism (5 of 6 right, but not Co's site). The search can miss a lower path or minimum. A second one, with other random starts and twice the effort, moved 5 of 58 random cases' barriers by over 0.1 eV: one down by 0.4 eV (53%), and four up by 8 to 14%. Another learned potential led DFT to a barrier over 0.1 eV lower in 2 of 27 (by 4 to 5%), and to such a deeper minimum in 1 of 28 (by 7% of its binding). Cells about twice as large moved 10 barriers by 0.05 eV on average (1.5% of their mean, but 45% of the smallest), and their binding energies by up to 7%, though the cases that depend most on the k-mesh weren't among them. In 4 cases VASP, on the same structures, differed by up to 0.02 eV in the barrier (at most 8%) and up to 0.13 eV in the binding energy (29% of that one)."], "members": [{"member": "no defect", "note": "In r²SCAN+rVV10 the cell's moment is 2 μB at the upper landing and 0 at the top, so the barrier assumes that the spin changes freely on the way. The finer k-mesh moved r²SCAN+rVV10's barrier from 1.14 to 1.36 eV, so it probably depends on the cell's size too.", "r²SCAN+rVV10": 1.36, "HSE06+rVV10": 1.05, "rev-vdW-DF2": 1.39, "RPBE": 1.82}, {"member": "one Se vacancy in the upper face", "note": "A trap lies on the path, out of which the atom has to climb about 2.4 eV in r²SCAN+rVV10, more than the barrier from above. On the way from below the atom meets a trap, out of which it has to climb about 1.8 eV in r²SCAN+rVV10, more than the barrier from that side. In r²SCAN+rVV10 the cell's moment is 2 μB at the upper landing and 0 at the top, so the barrier assumes that the spin changes freely on the way. The finer k-mesh moved r²SCAN+rVV10's binding energy from 2.87 to 3.21 eV, so it probably depends on the cell's size too. The finer k-mesh moved r²SCAN+rVV10's barrier from 2.15 to 2.42 eV, so it probably depends on the cell's size too.", "r²SCAN+rVV10": 2.42, "HSE06+rVV10": 2.14, "rev-vdW-DF2": 1.97, "RPBE": 2.17}], "agreement": {"margin": 0.1, "all methods": {"on_each_member's_sign": {"agree": 2, "disagree": 0}, "on_each_pair's_order": {"agree": 1, "disagree": 0}}, "HSE06+rVV10 against r²SCAN+rVV10": {"on_each_member's_sign": {"agree": 2, "disagree": 0}, "on_each_pair's_order": {"agree": 1, "disagree": 0}, "mean_difference": -0.295, "mean_absolute_difference_as_percent_of_the_mean_size": 15.6, "mean_absolute_difference_in_changes_between_members_as_percent_of_their_mean_size": 2.8}, "rev-vdW-DF2 against r²SCAN+rVV10": {"on_each_member's_sign": {"agree": 2, "disagree": 0}, "on_each_pair's_order": {"agree": 1, "disagree": 0}, "mean_difference": -0.21, "mean_absolute_difference_as_percent_of_the_mean_size": 12.7, "mean_absolute_difference_in_changes_between_members_as_percent_of_their_mean_size": 45.3}, "RPBE against r²SCAN+rVV10": {"on_each_member's_sign": {"agree": 2, "disagree": 0}, "on_each_pair's_order": {"agree": 1, "disagree": 0}, "mean_difference": 0.105, "mean_absolute_difference_as_percent_of_the_mean_size": 18.8, "mean_absolute_difference_in_changes_between_members_as_percent_of_their_mean_size": 67.0}}}, {"quantity": "the atom's binding energy in the deepest minimum that was found at the opening with the sheet's atoms in their places, from the free atom (positive where it binds), in eV", "methods_and_checks": ["Plane-wave PAW DFT in our DFT code, on a neutral, free-standing sheet. r²SCAN+rVV10 (in TaS₂ and NbS₂, rev-vdW-DF2) relaxed the minima and paths, which the learned potential PET-MAD-S 1.6 proposed, and the other functionals are single points at its structures. The barriers are unchecked, as we found no measured one for a metal's passage through a known opening. Against related measurements, mostly on supported sheets or bulk crystals, r²SCAN+rVV10 missed two of our marks. Taking a top under the free atom's energy plus 0.3 eV as passable, it gave 4 of 5 reported outcomes (3 of them inferred with DFT's help), but not the only one that was blocked, Au at bilayer silica. For K on graphene it gave a binding 46% (0.46 eV) stronger, and a height just over 7% lower, than those on graphite, against marks of 25% and 7%. It met our marks on 6 bond lengths in graphene's holes (1.2% off on average; 4 are EXAFS fits of N-doped carbon powders) and on adatoms' sites and magnetism (5 of 6 right, but not Co's site). The search can miss a lower path or minimum. A second one, with other random starts and twice the effort, moved 5 of 58 random cases' barriers by over 0.1 eV: one down by 0.4 eV (53%), and four up by 8 to 14%. Another learned potential led DFT to a barrier over 0.1 eV lower in 2 of 27 (by 4 to 5%), and to such a deeper minimum in 1 of 28 (by 7% of its binding). Cells about twice as large moved 10 barriers by 0.05 eV on average (1.5% of their mean, but 45% of the smallest), and their binding energies by up to 7%, though the cases that depend most on the k-mesh weren't among them. In 4 cases VASP, on the same structures, differed by up to 0.02 eV in the barrier (at most 8%) and up to 0.13 eV in the binding energy (29% of that one)."], "members": [{"member": "no defect", "note": "The finer k-mesh moved r²SCAN+rVV10's barrier from 1.14 to 1.36 eV, so it probably depends on the cell's size too.", "r²SCAN+rVV10": 0.84, "HSE06+rVV10": 0.84, "rev-vdW-DF2": 0.88, "RPBE": 0.41}, {"member": "one Se vacancy in the upper face", "note": "The finer k-mesh moved r²SCAN+rVV10's binding energy from 2.87 to 3.21 eV, so it probably depends on the cell's size too. The finer k-mesh moved r²SCAN+rVV10's barrier from 2.15 to 2.42 eV, so it probably depends on the cell's size too.", "r²SCAN+rVV10": 3.21, "HSE06+rVV10": 3.43, "rev-vdW-DF2": 2.66, "RPBE": 1.78}], "agreement": {"margin": 0.1, "all methods": {"on_each_member's_sign": {"agree": 2, "disagree": 0}, "on_each_pair's_order": {"agree": 1, "disagree": 0}}, "HSE06+rVV10 against r²SCAN+rVV10": {"on_each_member's_sign": {"agree": 2, "disagree": 0}, "on_each_pair's_order": {"agree": 1, "disagree": 0}, "mean_difference": 0.11, "mean_absolute_difference_as_percent_of_the_mean_size": 5.4, "mean_absolute_difference_in_changes_between_members_as_percent_of_their_mean_size": 9.3}, "rev-vdW-DF2 against r²SCAN+rVV10": {"on_each_member's_sign": {"agree": 2, "disagree": 0}, "on_each_pair's_order": {"agree": 1, "disagree": 0}, "mean_difference": -0.255, "mean_absolute_difference_as_percent_of_the_mean_size": 14.6, "mean_absolute_difference_in_changes_between_members_as_percent_of_their_mean_size": 24.9}, "RPBE against r²SCAN+rVV10": {"on_each_member's_sign": {"agree": 2, "disagree": 0}, "on_each_pair's_order": {"agree": 1, "disagree": 0}, "mean_difference": -0.93, "mean_absolute_difference_as_percent_of_the_mean_size": 45.9, "mean_absolute_difference_in_changes_between_members_as_percent_of_their_mean_size": 42.2}}}]}